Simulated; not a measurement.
{"formula": "Sr2ScO3Cl", "space_group": "P4/nmm", "property": "elastic stiffness", "method": {"name": "r²SCAN, from the stresses under strains of about 1% with the atoms relaxed, at 0 K", "program": "dft", "known_error": "In our tests of r²SCAN on semiconductors and insulators without moments, the bulk modulus was typically 6% from the measured one (167 crystals), and the shear modulus 4%, mostly too high (57)."}, "notes": ["The constants are the independent ones, in Voigt's notation, with x along a and y in the plane of a and b.", "The first three moduli are a polycrystal's, as Hill's means of Reuss's and Voigt's bounds, and they give the sound speeds and the Debye temperature. The hydrostatic bulk modulus is a single crystal's, in the limit of zero pressure. The minimum conductivity is Cahill's estimate of what vibrations alone would carry in the same solid fully disordered, at high temperature, and isn't the crystal's.", "An elastically stable crystal can still have unstable vibrations.", "The remaining notes are on the crystal's structure and ground state.", "The gap in r²SCAN is typically 20 to 30% too narrow, by our tests."], "values": {"bulk_modulus_GPa": 79.6, "shear_modulus_GPa": 47.8, "young_modulus_GPa": 119, "poisson_ratio": 0.25, "elastically_stable": true, "elastic_constants_GPa": {"C11": 160, "C12": 70.3, "C13": 43.1, "C33": 107, "C44": 41.6, "C66": 72.2}, "density_g_per_cm3": 4.29, "hydrostatic_bulk_modulus_GPa": 77.0, "bulk_modulus_bounds_GPa": [77.0, 82.2], "shear_modulus_bounds_GPa": [46.4, 49.1], "universal_anisotropy_index": 0.36, "bulk_over_shear_modulus": 1.67, "young_moduli_along_x_y_z_GPa": [123, 123, 90.6], "linear_compressibilities_along_x_y_z_per_TPa": [3.05, 3.05, 6.91], "longitudinal_sound_speed_km_per_s": 5.78, "transverse_sound_speed_km_per_s": 3.34, "mean_sound_speed_km_per_s": 3.7, "debye_temperature_K": 431, "minimum_lattice_thermal_conductivity_W_per_m_K": 1.1}, "structure": {"origin_choice": 2, "cell": {"a": 4.08, "c": 14.119}, "sites": [["Sr", "2c", 0.25, 0.25, 0.0958], ["Sr", "2c", 0.25, 0.25, 0.3474], ["Sc", "2c", 0.25, 0.25, 0.7863], ["O", "2c", 0.25, 0.25, 0.926], ["O", "4f", 0.75, 0.25, 0.2366], ["Cl", "2c", 0.25, 0.25, 0.5753]], "relaxed_in": "r²SCAN", "starting_structure": "a calculated one from the Open Quantum Materials Database"}, "ground_state": {"method": "r²SCAN", "program": "dft", "energy_above_hull_meV_per_atom": 0, "magnetic_order": "none"}, "run_times": {"this_property": ["r²SCAN relaxation in a fixed cell for the elastic constants, 4 runs (14 atoms, 72 k-points): from 12 s (5 steps) to 18 s (6 steps) on 16 vCPUs (AMD EPYC), summing to 60 s.", "r²SCAN relaxation in a fixed cell for the elastic constants (14 atoms, 72 k-points, 2 steps): 15 s on 4 vCPUs (AMD EPYC).", "Together these used 17 vCPU-minutes."]}}